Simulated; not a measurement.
{"formula": "Zr3AlN", "space_group": "Cmcm", "property": "shifts of the vibrations at Γ with pressure", "method": {"name": "harmonic modes at Γ, from force constants by perturbation theory in r²SCAN, in cells with 2% less and more volume, with the shape and atoms relaxed", "program": "The DFT code, with our own scripts for the modes and their slopes", "known_error": "In our only test on a metal, Sb, the slope was nearly twice the measured one, while in 14 insulators without moments, half of 62 measured slopes, all under 10 cm⁻¹ per GPa, were met within 0.4."}, "notes": ["A Grüneisen parameter is −d ln ν/d ln V, and a slope is that times the frequency over the bulk modulus, both at zero pressure and 0 K.", "In our tests, two codes' Grüneisen parameters differed by up to 0.15 for lines above 170 cm⁻¹, and mostly by up to 0.4 for those from 90 to 150, and none under 90 was compared. For a line near 90 cm⁻¹ that pressure softens fast, they were −5.9 and −4.4.", "The k-points can move a metal's low modes far: in our tests a denser mesh raised one by half in one metal, and made a large imaginary one real in another."], "caution": "Some of these results are doubtful; see the notes after them.", "values": {"highest_mode_slope_cm-1_per_GPa": 4.9, "highest_mode_gruneisen_parameter": 1.41, "least_gruneisen_parameter_of_modes_from_50_cm-1": 0.6, "modes": [{"frequency_cm-1": 128, "symmetry": "Ag", "allowed_in": "Raman", "gruneisen_parameter": 1.5, "slope_cm-1_per_GPa": 1.3, "kinetic_energy_and_motion": "Zr 100%"}, {"frequency_cm-1": 156, "symmetry": "Ag", "allowed_in": "Raman", "gruneisen_parameter": 0.6, "slope_cm-1_per_GPa": 0.7, "kinetic_energy_and_motion": "Zr 85%, Al 15%"}, {"frequency_cm-1": 176, "symmetry": "B1g", "allowed_in": "Raman", "gruneisen_parameter": 1.26, "slope_cm-1_per_GPa": 1.5, "kinetic_energy_and_motion": "Zr 99%"}, {"frequency_cm-1": 178, "symmetry": "B3g", "allowed_in": "Raman", "gruneisen_parameter": 1.25, "slope_cm-1_per_GPa": 1.5, "kinetic_energy_and_motion": "Zr 99%"}, {"frequency_cm-1": 233, "symmetry": "Ag", "allowed_in": "Raman", "gruneisen_parameter": 1.38, "slope_cm-1_per_GPa": 2.2, "kinetic_energy_and_motion": "Zr 99%"}, {"frequency_cm-1": 242, "symmetry": "B3g", "allowed_in": "Raman", "gruneisen_parameter": 1.33, "slope_cm-1_per_GPa": 2.2, "kinetic_energy_and_motion": "Zr 86%"}, {"frequency_cm-1": 267, "symmetry": "B1g", "allowed_in": "Raman", "gruneisen_parameter": 1.6, "slope_cm-1_per_GPa": 2.9, "kinetic_energy_and_motion": "Al 87%"}, {"frequency_cm-1": 313, "symmetry": "Ag", "allowed_in": "Raman", "gruneisen_parameter": 1.61, "slope_cm-1_per_GPa": 3.5, "kinetic_energy_and_motion": "Al 83%, Zr 17%"}, {"frequency_cm-1": 314, "symmetry": "B3g", "allowed_in": "Raman", "gruneisen_parameter": 1.68, "slope_cm-1_per_GPa": 3.6, "kinetic_energy_and_motion": "Al 84%, Zr 16%"}, {"frequency_cm-1": 508, "symmetry": "B3u", "allowed_in": "infrared", "gruneisen_parameter": 1.41, "slope_cm-1_per_GPa": 4.9, "kinetic_energy_and_motion": "N 95%; stretches Zr–N"}], "other_modes_as_cm-1_and_gruneisen_parameter": [[121, 0.9], [129, 0.9], [138, 1.2], [158, 1.9], [163, 1.5], [164, 1.9], [187, 0.99], [203, 0.92], [207, 0.97], [265, 1.56], [302, 1.67], [311, 1.72], [441, 1.65], [460, 1.39], [461, 1.39], [500, 1.47], [503, 1.39]], "bulk_modulus_GPa": 145, "percent_change_of_axes_for_1_percent_of_volume": {"a": 0.28, "b": 0.41, "c": 0.31}}, "structure": {"cell": {"a": 3.37, "b": 11.539, "c": 8.996}, "sites": [["Zr", "4c", 0, 0.0451, 0.25], ["Zr", "8f", 0, 0.3733, 0.0423], ["Al", "4c", 0, 0.7474, 0.25], ["N", "4a", 0, 0, 0]], "relaxed_in": "r²SCAN", "starting_structure": "a calculated one from the Materials Project"}, "ground_state": {"method": "r²SCAN", "program": "dft", "energy_above_hull_meV_per_atom": 0, "magnetic_order": "none"}, "notes_on_the_results": {"notes": ["If it's really a metal, free electrons largely hide the infrared lines.", "A separate calculation of its harmonic spectrum, by frozen waves, found no imaginary mode at its own wavevectors."]}, "run_times": {"this_property": ["r²SCAN relaxation in a fixed cell, 6 runs (10 atoms, 576 k-points): from 9 s (1 step) to 51 s (4 steps) on 16 vCPUs, summing to 3.3 min.", "r²SCAN DFPT Γ-point phonons with their ground state, 3 runs (10 atoms, 576 k-points): 12 to 13 min each on 16 vCPUs, summing to 37 min.", "Together these used 11 vCPU-hours."]}}